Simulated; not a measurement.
{"formula": "SrPdF4", "space_group": "I4/mcm", "property": "pair of antisites", "of": {"defect": "Pd and Sr on each other's sites", "charge": 0}, "method": {"name": "r²SCAN supercell, relaxed in a fixed cell", "program": "dft", "known_error": "It wasn't checked against measurement; in our tests larger cells changed it by up to 0.52 eV, and may change it by more where the two atoms aren't neighbours or leave their sites."}, "notes": ["Two nearby atoms of unlike elements, from among Pd and Sr, were exchanged in a supercell of 60 atoms that repeats every 10.6 Å, and all atoms were relaxed in the fixed cell.", "Only the neutral defect was calculated, though in a crystal with a gap a charged one may cost less.", "The remaining notes are on the crystal's structure and ground state.", "In our tests on compounds of Rh, Ir, Pd, Pt or Au with oxygen or a halogen, the gap in r²SCAN was typically 30 to 50% narrower than HSE06's, which may itself be too wide."], "values": {"energy_to_exchange_two_nearby_atoms_eV": 2.44}, "structure": {"cell": {"a": 5.826, "c": 10.68}, "sites": [["Sr", "4a", 0, 0, 0.25], ["Pd", "4d", 0, 0.5, 0], ["F", "16l", 0.1699, 0.6699, 0.1318]], "relaxed_in": "r²SCAN", "starting_structure": "a calculated one from the Materials Project"}, "ground_state": {"method": "r²SCAN", "program": "dft", "energy_above_hull_meV_per_atom": 0, "magnetic_order": "none"}, "notes_on_the_results": {"notes": ["The pair is Pd–Sr (3.95 Å), whose exchange takes 2.44 eV.", "The mean distance to the atoms that were nearest to each site goes from 1.99 to 2.33 Å with Sr on Pd's site (4 F) and from 2.50 to 2.50 Å with Pd on Sr's site (8 F, which end at 1.99 to 3.39 Å). Those atoms are each site's nearest before the swap, and needn't be so afterwards. The distances that shorten by 0.4 Å or more, to under 3.6 Å, are 1 F–Sr from 3.06 to 2.51 Å, 3 F–Pd from 2.50 to 2.01 Å, 1 F–Sr from 3.06 to 2.64 Å, 1 Pd–Pd from 3.95 to 3.48 Å and 1 F–F from 4.33 to 3.19 Å. In all, 1 Pd and 2 F move by 0.6 to 0.7 Å.", "The crystal's gap in r²SCAN is 1.68 eV, and the swap leaves 2.0 empty states in it, about 0.9 eV above the valence band. Its filled levels lie up to about 0.2 eV above the valence band.", "A learned potential (PET-OMat) gave DFT its first guess, and found no other low minimum by pushing the atoms around this pair, leaving aside any in which it goes back."]}, "run_times": {"this_property": ["The learned potential PET-OMat, relaxations of a supercell with an antisite pair (60 atoms, 1 defect position): 75 s on 16 vCPUs (AMD EPYC).", "r²SCAN relaxation in a fixed cell, 2 runs (60 atoms, 2×2×2 k-mesh): 29 s (5 steps) and 45 s (8 steps) on 16 vCPUs (AMD EPYC).", "r²SCAN single point, 2 runs (60 atoms): 31 s (2×2×2 k-mesh, spin-polarised) and 40 s (3×3×3 k-mesh) on 16 vCPUs (AMD EPYC).", "r²SCAN single point, 2 runs (12 atoms): 6 s (40 k-points) and 10 s (135 k-points) on 4 vCPUs (AMD EPYC).", "Together these used 60 vCPU-minutes.", "Its runs, timed or not, include those on the perfect crystal."]}}